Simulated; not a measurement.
{"formula": "NiRuAs6", "space_group": "C2/m", "property": "electric field gradients and quadrupole couplings", "method": {"name": "r²SCAN", "program": "our DFT code", "known_error": "In our tests on 74 crystals, 83 quadrupole couplings of various elements lay typically 10% from the measured ones, and within 25% four times in five, though small ones can be far off."}, "notes": ["The gradients are for atoms at rest. Vzz is the tensor's principal value of largest size. A coupling is the size of eQVzz/h, for the isotope's tabulated quadrupole moment Q (Stone, IAEA, INDC(NDS)-0833, 2021). A site's number counts its element's sites in the structure's order.", "The gradient at Ni is less sure than the known error says. In our repeats of gradients over 0.3 × 10²¹ V/m² that passed our other checks, our DFT code's and VASP's sizes differed by over a quarter at 17 of 48 sites of Ni and 12 of 44 of Ir, against 4% of all others."], "caution": "Some of these results are doubtful; see the notes after them.", "values": {"sites": {"Ni": {"Vzz_1e21_V_per_m2": -2.33, "asymmetry": 0.44, "isotope": "61Ni", "quadrupole_coupling_size_MHz": 9.13, "highest_NQR_line_MHz": 4.71}, "Ru": {"Vzz_1e21_V_per_m2": -1.91, "asymmetry": 0.32, "isotope": "101Ru", "quadrupole_coupling_size_MHz": 21.3, "highest_NQR_line_MHz": 6.26}, "As1": {"Vzz_1e21_V_per_m2": -21.4, "asymmetry": 0.67, "Vzz_axis": "along b", "isotope": "75As", "quadrupole_coupling_size_MHz": 161, "highest_NQR_line_MHz": 86.2}, "As2": {"Vzz_1e21_V_per_m2": -3.65, "asymmetry": 0.72, "Vzz_axis": "along b", "isotope": "75As", "quadrupole_coupling_size_MHz": 27.4, "highest_NQR_line_MHz": 14.8}, "As3": {"Vzz_1e21_V_per_m2": -14.9, "asymmetry": 0.46, "Vzz_axis": "towards a neighbouring Ru", "isotope": "75As", "quadrupole_coupling_size_MHz": 112, "highest_NQR_line_MHz": 58.1}, "As4": {"Vzz_1e21_V_per_m2": -15.0, "asymmetry": 0.44, "Vzz_axis": "towards a neighbouring Ru", "isotope": "75As", "quadrupole_coupling_size_MHz": 113, "highest_NQR_line_MHz": 58.4}}}, "structure": {"cell": {"a": 11.794, "b": 8.422, "c": 8.391, "beta": 134.64}, "sites": [["Ni", "4e", 0.25, 0.25, 0], ["Ru", "4f", 0.25, 0.25, 0.5], ["As", "4i", 0.1461, 0, 0.3014], ["As", "4i", 0.1494, 0, 0.9966], ["As", "8j", 0.003, 0.3464, 0.651], ["As", "8j", 0.1541, 0.3521, 0.1523]], "relaxed_in": "r²SCAN", "starting_structure": "a calculated one from the Alexandria database"}, "ground_state": {"method": "r²SCAN", "program": "our DFT code", "energy_above_hull_meV_per_atom": 0, "magnetic_order": "none"}, "notes_on_the_results": {"notes": ["By Löwdin's projections, As1's p orbital along the axis of Vzz holds 1.29 electrons, and the two across it 1.01 each on average; As3's p orbital along the axis of Vzz holds 1.24 electrons, and the two across it 1.05 each on average; As4's p orbital along the axis of Vzz holds 1.25 electrons, and the two across it 1.05 each on average. These counts move charge from anions to cations, so they compare only between sites with like neighbours, and to about 0.03 electron. In our tests such counts followed large changes of a gradient, but not always those of about 10%.", "At Ni and Ru, a coarser mesh of k-points may change the gradient by up to a quarter, or by 0.04 × 10²¹ V/m² where it is small.", "The remaining notes are on the crystal's structure and ground state.", "The ground state's bands, in r²SCAN, touch or overlap only slightly, and that functional can close a real gap."]}, "run_times": {"this_property": ["Our DFT code, r²SCAN single point with electric field gradients, 2 runs (16 atoms): 28 s (288 k-points) and 87 s (9×9×9 k-mesh) on 16 vCPUs.", "Our DFT code, r²SCAN single point (16 atoms, 288 k-points): 32 s on 16 vCPUs (AMD EPYC).", "Together these used 39 vCPU-minutes."]}}